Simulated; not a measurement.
{"formula": "Rb3Bi2InS6", "space_group": "C2/m", "property": "relaxed structure and formation energy", "method": {"name": "r²SCAN+rVV10", "program": "dft"}, "notes": ["A learned potential took the relaxation's first steps, and DFT finished it. No distortion of lower symmetry was looked for, except any that an order of spins or orbitals brings, so the crystal may be unstable against one.", "The values with spin–orbit coupling rest on a further run, with no atom moved. All the others leave it out. In our tests on four compounds of Pb, formation energies lay 0.12 eV per atom below measured enthalpies on average without the coupling, and 0.03 below with it.", "The hull is built from a list of measured and predicted phases of these elements, in the same method. Most of those were relaxed by a learned potential and then loosely by DFT, which in a few left the potential's cell as it was.", "Without spin–orbit coupling, which lowers free atoms of Tl, Pb, Bi and Po, the cohesive energy is too high.", "A label such as Rb1 counts that element's sites, in the structure's order.", "The formation energy is relative to bcc Rb, rhombohedral Bi, fcc In and orthorhombic S₈.", "Our list of phases has no other structure of this formula, so none was compared.", "Without spin–orbit coupling, the gap in r²SCAN+rVV10 of a compound of Pb, Bi or Po can be far wider than the real one, as it is in PbTe and Bi₂Te₃.", "With spin–orbit coupling a gap in r²SCAN+rVV10 is usually too narrow, so it needn't be nearer the real one than the gap without."], "structure": {"cell": {"a": 7.048, "b": 12.198, "c": 7.975, "beta": 107.18}, "sites": [["Rb", "2a", 0, 0, 0], ["Rb", "4g", 0, 0.3276, 0], ["Bi", "4h", 0, 0.166, 0.5], ["In", "2d", 0, 0.5, 0.5], ["S", "4i", 0.2503, 0, 0.6988], ["S", "8j", 0.2232, 0.342, 0.696]], "relaxed_in": "r²SCAN+rVV10", "before_relaxation": {"source": "a calculated one from the Alexandria database", "space_group": "C2/m", "cell": {"a": 7.153, "b": 12.386, "c": 8.054, "beta": 107.26}, "sites": [["Rb", "2a", 0, 0, 0], ["Rb", "4g", 0, 0.3291, 0], ["Bi", "4h", 0, 0.1662, 0.5], ["In", "2d", 0, 0.5, 0.5], ["S", "4i", 0.2485, 0, 0.6962], ["S", "8j", 0.2233, 0.3415, 0.6945]]}}, "values": {"formation_energy_eV_per_atom": -0.989, "energy_above_hull_meV_per_atom": 26, "cohesive_energy_eV_per_atom": 3.38, "band_gap_eV": 2.04, "gap_is_direct": false, "least_direct_gap_eV": 2.05, "density_g_per_cm3": 4.98, "volume_Å3_per_atom": 27.3, "magnetic_order": "none", "formation_energy_with_spin_orbit_eV_per_atom": -0.93, "band_gap_with_spin_orbit_eV": 1.55, "least_direct_gap_with_spin_orbit_eV": 1.56, "dimensions_of_bonding": 3, "is_polar": false, "nearest_neighbours_Å": {"In–S": 2.68, "Bi–S": 2.84, "Rb–S": 3.26}, "neighbours": {"Rb1": "6 S (4 at 3.26 and 2 at 3.37 Å) [RbS₆ octahedron, angles 73 to 107°]", "Rb2": "6 S (2 at 3.26, 2 at 3.29 and 2 at 3.34 Å) [RbS₆ octahedron, angles 72 to 105°]", "Bi": "6 S at 2.84 Å [BiS₆ octahedron, angles 82 to 95°]", "In": "6 S (4 at 2.68 and 2 at 2.69 Å) [InS₆ octahedron]", "S1": "1 In at 2.69 Å, 2 Bi at 2.84 Å and 3 Rb (2 at 3.29 and 1 at 3.37 Å)", "S2": "1 In at 2.68 Å, 2 Bi at 2.84 Å and 3 Rb (2 at 3.26 and 1 at 3.34 Å)"}, "shortest_distances_of_other_pairs_Å": {"Rb–Rb": 4.0}, "lowest_mixture_of_other_formulas": [{"formula": "RbBiS2", "space_group": "R-3m", "share_of_atoms": 0.667, "formation_energy_eV_per_atom": -0.934, "structure_is_from": "the Materials Project"}, {"formula": "RbInS2", "space_group": "C2/c", "share_of_atoms": 0.333, "formation_energy_eV_per_atom": -1.177, "structure_is_from": "the Materials Project"}], "energy_above_that_mixture_meV_per_atom": 26}, "notes_on_the_results": {"notes": ["Through its 6 S, Bi shares edges with 3 Bi and 3 In. Through its 6 S, In shares edges with 6 Bi. That count leaves out Rb.", "No moments survive from a start with parallel spins.", "The band gap is indirect, from the zone-boundary point k = (0, 1, 0.5) to the zone-boundary point k = (0, 0, 0.5). The least direct gap lies at the zone-boundary point k = (0, 0, 0.5). Here k is in the reciprocal axes of the conventional cell."], "on_the_method": {"known_error": "On compounds with a large volume per atom in our tests, it missed measured formation enthalpies by 0.06 eV per atom and volumes by 1.7% on average. Its competing phases and elements may have used any of our builds. Put on one zero, their energies agreed within 0.13 meV per atom in nine of ten, but about one magnetic run in fifty ended in another state."}}, "run_times": {"relaxation_and_ground_state": ["The learned potential PET-MAD, first guess at the structure, which DFT may not use (12 atoms): 24 s on 4 vCPUs (Intel Xeon).", "r²SCAN+rVV10 single point, 2 runs (12 atoms): 7 s (3×3×3 k-mesh) and 17 s (30 k-points, spin-polarised) on 4 vCPUs (Intel Xeon).", "r²SCAN+rVV10 single point (12 atoms, 108 k-points): 8 s on 16 vCPUs (Intel Xeon).", "r²SCAN+rVV10 relaxation (12 atoms, 30 k-points, 5 steps): 6 s on 16 vCPUs (Intel Xeon).", "r²SCAN+rVV10 single point with band energies, 2 runs (12 atoms, 30 k-points): 5 s (bands at 41 k-points) and 6 s (bands at 77 k-points) on 16 vCPUs (Intel Xeon).", "r²SCAN+rVV10 single point with band energies (12 atoms, 30 k-points, bands at 10 k-points): 10 s on 4 vCPUs (Intel Xeon).", "r²SCAN+rVV10+SOC single point with band energies, 2 runs (12 atoms, 3×3×3 k-mesh): 10 s (bands at 11 k-points) and 10 s (with a search for the band edges over many further k-points) on 16 vCPUs (Intel Xeon).", "Together these used 16 vCPU-minutes."]}}